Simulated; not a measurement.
{"formula": "La4SI5", "space_group": "C2/m", "property": "optical response and colour of a metal", "method": {"name": "r²SCAN+rVV10", "program": "dft", "known_error": "In our tests on 21 metals, its reflectance near 633 nm missed the measured one by 4 percentage points in the median, but by 19 to 28 in copper, TiN and AuAl₂, and in an earlier test by 38 in VN."}, "notes": ["The spectrum is that of independent particles, without local fields or spin–orbit coupling. The free electrons' damping isn't calculated, but taken as 0.1 eV. The transitions between bands are smeared by 0.1 eV, and their lifetimes, which would smooth peaks and dips, are left out.", "A reflectance is a flat surface's at normal incidence, and the colour is that of its mirror reflection in daylight. They and ε are means over polarisations. The film is free-standing and has that mean ε, and the sunlight is AM1.5G. The sphere is far smaller than the wavelength, and a value for a range is a mean over photon energy. The dip is the lowest clear local minimum from 390 to 750 nm, and its place is only rough.", "r²SCAN+rVV10 misplaces the f levels of La, so the transitions from or to them are unreliable.", "The lowest plasmon is taken as the first energy at which ε₁ rises through zero with an ε₂ under 2, or under 5 if that zero is sharp. The strongest peak of energy loss can lie far higher. Over 8 eV ε₁ often grazes zero, so the plasmon can be many eV wide, and another zero could have counted. Its energy hasn't been tested against measurement."], "values": {"unscreened_plasma_energy_of_free_electrons_eV": 1.56, "least_unscreened_plasma_energy_over_polarisations_eV": 0.41, "polarisation_of_plasmon_and_onset": "in the direction in which the crystal conducts best", "lowest_plasmon_eV": 14.33, "interband_onset_eV": null, "reflectance_percent": {"450 nm": 13, "550 nm": 24, "633 nm": 33, "650 nm": 36}, "permittivity_at_633_nm": {"ε1": 0.04, "ε2": 4.7}, "dip_in_reflectance": {"wavelength_nm": 430, "reflectance_percent": 13}, "interband_ε2": {"0.5 eV": 6.6, "0.75 eV": 17, "1 eV": 17, "1.25 eV": 12, "1.5 eV": 11, "2 eV": 4.4, "3 eV": 2.2, "5 eV": 4.4}, "colour_CIELAB": {"L*": 55, "a*": 7, "b*": 21, "C*": 22}, "sunlight_absorbed_by_an_opaque_piece_percent": 64, "daylight_through_a_10_nm_film_percent": 68, "width_of_hyperbolic_range_eV": 0.03, "absorption_of_a_small_sphere_in_water_um2_per_um3": {"400 to 700 nm": 22, "700 to 1350 nm": 12}, "mean_interband_ε2_from_800_to_2500_nm": 13}, "structure": {"cell": {"a": 19.405, "b": 4.234, "c": 9.042, "beta": 104.09}, "sites": [["La", "4i", 0.1478, 0, 0.0721], ["La", "4i", 0.4992, 0, 0.2115], ["S", "2a", 0, 0, 0], ["I", "2c", 0, 0, 0.5], ["I", "4i", 0.3276, 0, 0.1896], ["I", "4i", 0.3314, 0, 0.6493]], "relaxed_in": "r²SCAN+rVV10", "starting_structure": "a calculated one from the Alexandria database"}, "ground_state": {"method": "r²SCAN+rVV10", "program": "dft", "energy_above_hull_meV_per_atom": 0, "magnetic_order": "none"}, "notes_on_the_results": {"notes": ["The free electrons' plasma energy is 1.56 eV (2.6 along b, 0.8 at 4° from a and 0.4 nearly perpendicular to the ab plane). The plasmon is given for light polarised in the direction in which the crystal conducts best. That polarisation's ε₁ first rises through zero at 0.55 eV, but with an ε₂ of 15 that is too damped to count as a plasmon. The lowest zero that is sharp, or has little loss, is the plasmon at 14.33 eV.", "Up to 8 eV, the mean ε₂ of the transitions between bands has local peaks of 20 at 0.9 eV and 7.7 at 6.4 eV. For light polarised in the direction in which the crystal conducts best, the ε₂ of the transitions between bands is already over 1 at 0.3 eV, the lowest energy that is looked at, so no onset is given. A clear window, in which it stays under 1 just above the plasmon, is looked for only where the plasmon lies under 5 eV.", "At 633 nm, by axis, ε is −2.0 + 3.5i along a, 1.0 + 4.8i along b and 1.1 + 5.8i perpendicular to the ab plane. Depending on the polarisation, the reflectance runs from 26 to 42%, a contrast of 16 points.", "Between 0.5 and 5 eV, a small sphere of it in water absorbs with its most prominent peak at 1.94 eV, where its cross-section for each volume is 32 μm² per μm³ and ε is −2.2 + 3.6i for the polarisation that absorbs most. The sphere's plasmon needs ε₁ near −3.5 and a small ε₂.", "From 0.81 eV to 2.10 eV, ε₁ is negative for one polarisation and positive for another, and that is the widest of several such stretches. But to count as hyperbolic it has to be larger in size than ε₂ in both, and no such range is 0.05 eV wide. Within that stretch it comes nearest at 1.04 eV, where ε is −12 + 13i along b and 15 + 4.1i at 26° from c."]}, "run_times": {"this_property": ["r²SCAN+rVV10 single point with independent-particle optics (10 atoms, 200 k-points, 100-point k-mesh for the optics, 212 bands, k·p interpolation between the k-points): 2.5 min on 16 vCPUs (Intel Xeon)."]}}